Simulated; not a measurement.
{"formula": "KReBr6", "space_group": "C2/c", "property": "plasma frequency and Fermi velocity", "method": {"name": "r²SCAN+rVV10", "program": "The DFT code and BoltzTraP2 26.3.1", "known_error": "In our tests on 28 metals, its plasma frequencies missed the measured ones by 13% in the median and were mostly too high, most of all in the magnets Fe and FeSn, at 1.7 and 2.6 times the measured."}, "notes": ["BoltzTraP2 interpolated the bands from 935 irreducible k-points. The sums over the Fermi surface are at 300 K, without spin–orbit coupling. The plasma frequency is Drude's, unscreened. All electrons are taken to have one mean free path λ, which isn't calculated. Correlations that make electrons heavier are left out.", "These are the figures of the magnetic order that is given, and can change much with that order.", "The remaining notes are on the crystal's structure and ground state.", "Without a U, r²SCAN+rVV10 can turn an insulating oxide or halide with moments into a metal.", "The magnetic orders were compared without spin–orbit coupling, which is strong on Re, and can change which is lowest.", "r²SCAN+rVV10 can give a metal moments that are too large, or that the real one lacks, and can choose the wrong order."], "caution": "The crystal's structure or ground state is in some doubt; see the notes after the results.", "values": {"plasma_frequency_eV": 0.78, "rms_fermi_velocity_1e5_m_per_s": 1.4, "resistivity_times_mean_free_path_1e-16_ohm_m2": 123, "lowest_plasma_frequency_eV": 0.36, "highest_plasma_frequency_eV": 0.99, "resistivity_times_mean_free_path_along_best_axis_1e-16_ohm_m2": 83.9, "resistivity_times_mean_free_path_along_worst_axis_1e-16_ohm_m2": 448, "spin_polarisation_of_current_percent": 100}, "structure": {"cell": {"a": 9.917, "b": 8.54, "c": 11.557, "beta": 96.76}, "sites": [["K", "4e", 0, 0.5102, 0.25], ["Re", "4c", 0.25, 0.25, 0], ["Br", "8f", 0.0207, 0.1689, 0.9174], ["Br", "8f", 0.1788, 0.4717, 0.5082], ["Br", "8f", 0.1887, 0.2009, 0.2013]], "relaxed_in": "r²SCAN+rVV10", "starting_structure": "a calculated one from the Alexandria database"}, "ground_state": {"method": "r²SCAN+rVV10", "program": "dft", "energy_above_hull_meV_per_atom": 16, "magnetic_order": "ferromagnetic", "kind_of_order_is_decided_in_this_method": false}, "notes_on_the_results": {"notes": ["The plasma frequency is 0.99 eV along a, 0.86 along b and 0.36 normal to the ab plane, with a root mean square of 0.78.", "The resistivity times λ is 83.9 × 10⁻¹⁶ Ω m² at 2° from a, 97.5 along b and 448 at 2° from the normal to the ab plane, with a harmonic mean of 123.", "The mean plasma frequency is 0.78 eV for the majority spin and 0.00 eV for the minority spin, which add in squares. In these sums the two spins have 0.36 and 0.00 states per eV and atom. With one relaxation time, the current's spin polarisation is 100%, in favour of the majority spin.", "The remaining notes are on the crystal's structure and ground state.", "The magnetic order is undecided, since the lowest states are too close to rank with confidence."]}, "run_times": {"this_property": ["r²SCAN+rVV10 single point with band energies, 8 runs (16 atoms, 200 k-points, spin-polarised): from 33 s (bands at 44 k-points) to 79 s (bands at 320 k-points) on 16 vCPUs (AMD EPYC), summing to 7.5 min.", "BoltzTraP2, band interpolation and Boltzmann transport, 4 runs (16 atoms, 6 bands): from 2 s (44 irreducible k-points) to 4 s (935 irreducible k-points) on 4 vCPUs (AMD EPYC), summing to 11 s.", "Together these used 2.0 vCPU-hours."]}}